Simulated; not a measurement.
{"formula": "Sr2Sb2Se5", "space_group": "Ima2", "property": "spin–orbit splittings at the band edges", "method": {"name": "r²SCAN with spin–orbit coupling", "program": "dft", "known_error": "In our tests on 11 semiconductors with no atom heavier than tellurium, r²SCAN's split-off energies were typically 5% under the measured ones (in Carrier and Wei, arXiv:cond-mat/0403409), while its gaps are usually too narrow, and its spin splittings have had only one test against measurement (Sakano et al., arXiv:1205.3005)."}, "notes": ["The bands, and so the gap, were made self-consistent with spin–orbit coupling, with no atom moved.", "The ground state's gap with the coupling is from another run, whose band edges were sought in another way.", "Coordinates of k are in the reciprocal axes of the conventional cell."], "caution": "The crystal's structure or ground state is in some doubt; see the notes after the results.", "values": {"r²SCAN_gap_without_the_coupling_eV": 0.49, "r²SCAN_gap_with_the_coupling_eV": 0.43, "valence_top_at": "near k = (0, 0.02, 0)", "conduction_bottom_at": "near k = (0.96, 0.03, 0)", "valence_spin_splitting_meV": 64, "valence_spin_splitting_coefficient_α_eV_Å": 2.0, "conduction_spin_splitting_meV": 87, "conduction_spin_splitting_coefficient_α_eV_Å": 2.1}, "structure": {"cell": {"a": 18.283, "b": 7.766, "c": 7.88}, "sites": [["Sr", "8c", 0.1104, 0.0041, 0], ["Sb", "4a", 0, 0, 0.4782], ["Sb", "4b", 0.25, 0.5045, 0.0569], ["Se", "4b", 0.25, 0.695, 0.4264], ["Se", "8c", 0.0295, 0.7288, 0.2125], ["Se", "8c", 0.1456, 0.1291, 0.3746]], "relaxed_in": "r²SCAN+rVV10", "starting_structure": "a calculated one from the Alexandria database"}, "ground_state": {"method": "r²SCAN+rVV10", "program": "dft", "energy_above_hull_meV_per_atom": 122, "magnetic_order": "none"}, "notes_on_the_results": {"notes": ["Without the coupling, neither edge is a threefold level that lies clear of the other bands, so no split-off energy is given.", "Spins at the valence edge: the band's two branches lie 64 meV apart. The edge lies 0.017 Å⁻¹ from Γ, where time reversal makes them meet, and 18 meV higher than the band there. Near Γ they part by 2αk, with a linear coefficient α of 2.02 eV Å along [0 1 0], 0.52 along [1 0 0], and next to nothing at right angles to both. The spins keep mostly to one axis, along [1 0 0]. Their component along it makes up 94% of their squared length, with each direction of k weighted by its splitting squared. Rashba's pattern makes up 73% of the spins' squared length, with the same weights.", "Spins at the conduction edge: the band's two branches lie 87 meV apart. The edge lies 0.024 Å⁻¹ from the zone-boundary point k = (1, 0, 0), where time reversal makes them meet, and 23 meV lower than the band there. Near that point they part by 2αk, with a linear coefficient α of 2.15 eV Å along [0 1 0] and next to nothing across it. The spins keep mostly to one axis, along [1 0 0]. Their component along it makes up 100% of their squared length, with each direction of k weighted by its splitting squared. Rashba's pattern makes up 53% of the spins' squared length, with the same weights.", "The remaining notes are on the crystal's structure and ground state.", "In r²SCAN+rVV10, a gap as narrow as this crystal's is often half the real one, or less."]}, "run_times": {"this_property": ["r²SCAN single point, 2 runs (18 atoms): 26 s (16 k-points) and 76 s (64 k-points) on 4 vCPUs (Intel Xeon).", "r²SCAN single point with band energies, 2 runs (18 atoms, 48 k-points): 13 s (bands at 26 k-points) and 93 s (bands at 60 k-points) on 16 vCPUs.", "r²SCAN+SOC single point with band energies (18 atoms, 32 k-points, with a search for the band edges over many further k-points): 5.4 min on 16 vCPUs (Intel Xeon).", "Together these used 2.0 vCPU-hours."]}}